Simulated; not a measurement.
{"material": "PtZn on α-Ga₂O₃(0001)", "family": "contacts to zinc oxide and gallium oxide", "design": {"semiconductor": "alpha-Ga2O3", "face": "(0001)", "contact": "PtZn"}, "name": "PtZn on α-Ga₂O₃(0001)", "semiconductor": "alpha-Ga2O3", "semiconductor_face": "(0001)", "contact": "PtZn", "contact_structure": "relaxed from COD 1522602", "contact_space_group": "P4/mmm", "spin": "none, so any magnetic order is left out", "terminating_element": null, "segregated_element": null, "method": "Periodic cells of alternating semiconductor and contact, each with two interfaces and its own orientation of the contact, which takes the strain. The learned potential PET-MAD chose each cell's endings and arrangement. Our DFT code then relaxed all but the semiconductor's middle in r²SCAN (PAW, 480 eV). A barrier joins r²SCAN's Fermi level to the bulk's HSE06 band edges through the electrostatic potential in that middle, with spin–orbit coupling in the valence edge. It and the interface energy are means of the cell's two interfaces. The interface energy is against the bulk semiconductor and the strained contact, whose strain energy is the learned potential's, at the chemical potentials given, which are in the middle of any range that is left free, and against the pure element for any added atoms. That with no reservoir has each cell at the potentials that favour it least, of those that the two crystals allow. A relaxation has settled once its forces are under 0.12 eV/Å and the next step promises under 0.03 eV, or once they are under 0.35 eV/Å and two steps have gained under 0.03 eV.", "check_against_measurements": {"summary": "This method failed its comparison with measurements on such contacts. Against published electron barriers of 28 contacts on ZnO and β-Ga₂O₃, it was 0.57 eV off (root mean square), and 0.28 eV too low on average. The difference between two contacts was 0.75 eV off, which is worse than the 0.25 eV of predicting none, as it makes barriers vary with the metal far more than measured ones do. Compounds and interface energies are unchecked. That comparison came before the search was made to favour stoichiometric faces, and a rerun of most of its cases was still worse than predicting none. The calculated gaps of ZnO and β-Ga₂O₃ are only 2.50 and 4.19 eV, against a measured 3.35 (as quoted in Allen's thesis, University of Canterbury, 2008) and 4.88 (as quoted by Mock et al., Physical Review B 96, 245205, 2017), so hole barriers are probably too low. So these values are this method's, and aren't known to be a real contact's.", "properties": {}}, "notes": ["with one cell, the barrier is that of the arrangement found, and another search could give a different one", "every interface is clean and at 0 K; the search lets the outer 3 to 4 Å of each crystal mix, which for a reactive metal can take up most or all of the contact, as that may be only 11 Å thick", "the search is short and can miss the lowest arrangement, and the barriers have no image lowering or band bending", "the k-mesh is shifted to leave out the zone's centre, so states at a band's very edge aren't sampled; a negative barrier means that the Fermi level lies in the band, and its size is rough", "VASP supplied the band edges' small steps from the k-mesh to the true extrema, and the spin–orbit shift", "in choosing the cells, any more or less O than a stoichiometric face has was priced at whichever end of the semiconductor's range of chemical potentials favours it least"], "electron_barrier_eV": 1.24, "hole_barrier_eV": 3.39, "hse06_band_gap_eV": 4.62, "interface_energy_J_per_m2": 1.3, "interface_energy_with_no_reservoir_J_per_m2": 1.62, "values_are": "means over the cells", "cells_without_a_result": 0, "barrier_standard_error_eV": 0.27, "barrier_standard_error_is": "from the 0.27 eV by which such a contact's cells usually scatter", "chemical_potentials_against_the_elements_eV": {"Ga": -2.59, "O": -1.72, "Pt": -0.63, "Zn": -0.63}, "cells": [{"contact_face": "(111)", "contact_strains_percent": [6.9, -6.9], "area_angstrom2": 64.5, "formula": "Ga60O90Pt28Zn32", "electron_barrier_eV": 1.24, "hole_barrier_eV": 3.39, "interface_energy_J_per_m2": 1.3, "k_mesh": [4, 4, 1], "largest_force_eV_per_angstrom": 0.062, "relaxation_settled": true, "thickest_mixed_layer_angstrom": 0.0, "contact_atoms": 60, "contact_atoms_over_3.6_angstrom_from_the_semiconductors": 38, "structure_from_the_learned_potential": {"lattice_angstrom": [[0.0, 8.633, 0.0], [-7.476, -4.317, 0.0], [-1.252, -3.591, 36.644]], "species": ["Pt", "Pt", "Pt", "Pt", "Zn", "Zn", "Zn", "Zn", "Pt", "Pt", "Pt", "Pt", "Zn", "Zn", "Zn", "Zn", "Ga", "Ga", "Ga", "O", "O", "O", "O", "O", "O", "O", "O", "O", "Ga", "Ga", "Ga", "Ga", "Ga", "Ga", "O", "O", "O", "O", "O", "O", "O", "O", "O", "Ga", "Ga", "Ga", "Ga", "Ga", "Ga", "O", "O", "O", "O", "O", "O", "O", "O", "O", "Ga", "Ga", "Ga", "Ga", "Ga", "Ga", "O", "O", "O", "O", "O", "O", "O", "O", "O", "Ga", "Ga", "Ga", "Ga", "Ga", "Ga", "O", "O", "O", "O", "O", "O", "O", "O", "O", "Ga", "Ga", "Ga", "Ga", "Ga", "Ga", "O", "O", "O", "O", "O", "O", "O", "O", "O", "Ga", "Ga", "Ga", "Ga", "Ga", "Ga", "O", "O", "O", "O", "O", "O", "O", "O", "O", "Ga", "Ga", "Ga", "Ga", "Ga", "Ga", "O", "O", "O", "O", "O", "O", "O", "O", "O", "Ga", "Ga", "Ga", "Ga", "Ga", "Ga", "O", "O", "O", "O", "O", "O", "O", "O", "O", "Ga", "Ga", "Ga", "Ga", "Ga", "Ga", "O", "O", "O", "O", "O", "O", "O", "O", "O", "Ga", "Ga", "Ga", "Zn", "Zn", "Zn", "Zn", "Pt", "Pt", "Pt", "Pt", "Zn", "Zn", "Zn", "Zn", "Pt", "Pt", "Pt", "Pt", "Zn", "Zn", "Zn", "Zn", "Pt", "Pt", "Pt", "Pt", "Zn", "Zn", "Zn", "Zn", "Pt", "Pt", "Pt", "Pt", "Zn", "Zn", "Zn", "Zn", "Pt", "Pt", "Pt", "Pt", "Zn", "Zn", "Zn", "Zn"], "cartesian_positions_angstrom": [[-7.468, 4.316, -13.874], [-0.028, 4.327, -13.656], [-3.716, 6.431, -13.659], [-3.701, 2.192, -13.652], [-2.501, 0.071, -12.771], [-6.157, -2.174, -12.77], [-6.268, 2.1, -12.73], [-2.481, 4.319, -12.522], [-4.966, -0.012, -12.1], [-1.356, 6.569, -12.045], [-4.997, 4.174, -12.046], [-1.105, 2.215, -12.046], [0.004, 0.006, -11.28], [-2.795, 1.392, -10.464], [-7.292, 1.207, -10.445], [-4.869, -2.581, -10.466], [-4.988, 3.082, -9.77], [-2.311, 7.099, -9.767], [-0.171, 2.77, -9.768], [-5.834, 1.471, -9.146], [-3.28, 0.006, -9.146], [-5.829, -1.477, -9.142], [-3.27, 2.787, -9.032], [-3.424, 5.756, -9.034], [-0.778, 4.403, -9.027], [-0.672, 7.091, -8.87], [-5.81, 4.5, -8.875], [-0.99, 1.349, -8.874], [-4.982, 0.001, -8.219], [-2.493, 4.316, -8.149], [0.002, -0.002, -7.988], [-2.473, 1.437, -7.576], [-4.995, 5.743, -7.578], [-0.009, 5.769, -7.566], [-4.241, -1.314, -6.808], [-6.492, 0.013, -6.806], [-4.216, 1.301, -6.807], [-1.736, 3.011, -6.753], [-4.0, 4.314, -6.755], [-1.742, 5.624, -6.75], [-6.707, 2.98, -6.68], [-1.539, 0.001, -6.682], [-6.703, -2.983, -6.681], [0.002, 2.897, -5.902], [-2.512, -1.446, -5.901], [-4.966, 2.866, -5.902], [-4.985, 0.0, -5.332], [-7.476, -4.317, -5.231], [-2.492, 4.317, -5.314], [-3.26, -0.129, -4.506], [-0.76, 1.579, -4.477], [-3.468, 2.87, -4.512], [-5.729, 4.184, -4.477], [-3.257, 5.886, -4.511], [-5.957, -1.429, -4.507], [-0.751, 4.194, -4.512], [-5.734, 1.558, -4.506], [-0.987, 7.186, -4.478], [-2.492, 1.439, -3.657], [-4.984, -2.878, -3.657], [0.0, 5.755, -3.657], [0.0, 2.878, -3.064], [-2.492, -1.439, -3.064], [-4.984, 2.878, -3.064], [-6.72, 0.128, -2.24], [-1.736, 2.75, -2.24], [-6.498, -2.878, -2.24], [-1.736, 0.128, -2.24], [-4.228, -1.567, -2.24], [-1.513, 5.755, -2.24], [-4.228, 4.445, -2.24], [-6.72, 2.75, -2.24], [-4.005, 1.439, -2.24], [-4.984, 0.0, -1.417], [-7.476, -4.316, -1.417], [-2.492, 4.316, -1.417], [-2.492, 1.439, -0.823], [-4.984, 5.755, -0.823], [-7.476, 1.439, -0.823], [-0.757, 1.311, 0.0], [-5.741, -1.311, 0.0], [-0.979, 4.316, 0.0], [-3.249, 5.627, 0.0], [-0.757, 7.322, 0.0], [-3.471, 0.0, 0.0], [-5.741, 1.311, 0.0], [-3.249, 3.006, 0.0], [-5.963, 4.316, 0.0], [0.0, 2.878, 0.823], [-2.492, -1.439, 0.823], [-4.984, 2.878, 0.823], [-4.984, 0.0, 1.417], [-7.476, -4.316, 1.417], [-2.492, 4.316, 1.417], [-4.228, 1.567, 2.24], [-6.72, -0.128, 2.24], [-4.005, -1.439, 2.24], [-6.72, -2.75, 2.24], [-1.736, -0.128, 2.24], [-6.498, 2.878, 2.24], [-1.736, 5.884, 2.24], [-4.228, 4.188, 2.24], [-1.513, 2.878, 2.24], [-2.492, 1.439, 3.064], [-4.984, -2.878, 3.064], [0.0, 5.755, 3.064], [0.0, 2.878, 3.657], [-2.492, -1.439, 3.657], [-4.984, 2.878, 3.657], [-5.741, -1.568, 4.498], [-3.249, 0.127, 4.5], [-5.964, 1.447, 4.496], [-0.758, 7.066, 4.501], [-5.733, 4.443, 4.496], [-0.978, 1.438, 4.497], [-3.256, 2.743, 4.497], [-0.757, 4.445, 4.497], [-3.468, 5.756, 4.5], [-4.99, 0.006, 5.298], [-7.469, -4.315, 5.298], [-2.495, 4.308, 5.298], [-2.492, 1.424, 5.899], [-4.971, -2.871, 5.899], [-0.013, 5.763, 5.899], [-6.49, 0.013, 6.719], [-6.711, -3.016, 6.719], [-1.749, 3.004, 6.718], [-1.514, -0.013, 6.754], [-4.214, -1.306, 6.754], [-1.746, 5.636, 6.754], [-4.005, 4.324, 6.758], [-4.22, 1.308, 6.758], [-6.725, 3.001, 6.756], [-0.0, 2.878, 7.466], [-2.491, -1.438, 7.581], [-4.984, 2.878, 7.554], [-2.509, 4.328, 8.141], [-7.476, 4.297, 8.141], [-4.965, 0.01, 8.141], [-5.932, -1.44, 8.924], [-0.768, 4.213, 8.921], [-0.772, 1.544, 8.924], [-5.734, 1.571, 8.998], [-3.475, 2.882, 8.998], [-5.739, 4.182, 8.998], [-0.981, 7.182, 9.054], [-3.258, 5.894, 9.055], [-3.234, -0.124, 9.056], [-5.001, -2.877, 9.814], [-2.482, 1.456, 9.815], [0.008, 5.739, 9.809], [-7.474, -1.439, 10.225], [-4.984, 2.878, 10.391], [-2.492, 7.195, 10.465], [-6.803, 0.1, 11.112], [-6.479, -2.787, 11.115], [-1.663, 2.69, 11.116], [-6.696, 2.793, 11.276], [-4.203, 4.405, 11.276], [-4.051, 1.438, 11.277], [-1.643, 0.033, 11.395], [-1.639, 5.722, 11.39], [-4.19, -1.441, 11.4], [-7.302, -4.205, 12.008], [-2.483, 4.111, 12.005], [-5.164, 0.096, 12.007], [-4.679, 5.799, 12.704], [-2.607, 1.145, 12.705], [-0.185, 5.993, 12.69], [-0.004, 2.876, 13.522], [-6.37, -3.646, 14.291], [-2.472, 3.02, 14.287], [-6.12, 0.628, 14.286], [-2.507, -1.428, 14.344], [-4.988, 2.881, 14.766], [-4.971, -1.505, 15.01], [-1.315, 0.738, 15.008], [-1.203, 5.096, 14.975], [-7.438, 2.868, 15.891], [-3.767, 5.006, 15.892], [-3.752, 0.764, 15.898], [0.004, 2.878, 16.117], [-6.214, -3.609, 16.857], [-2.496, -1.427, 16.833], [-6.222, 0.742, 16.848], [-2.513, 2.869, 16.848], [-1.252, 5.026, 17.646], [-4.984, 2.881, 17.663], [-1.228, 0.728, 17.702], [-4.994, -1.425, 17.703], [-7.478, 2.872, 18.528], [-3.74, 5.05, 18.528], [-7.479, -1.432, 18.663], [-3.727, 0.724, 18.542], [-2.517, 2.875, 19.442], [-6.199, 0.732, 19.442], [-2.493, 7.214, 19.428], [-6.223, 5.025, 19.457], [-1.239, 5.04, 20.224], [-4.991, 2.883, 20.342], [-1.24, 0.738, 20.355], [-4.978, -1.442, 20.357], [-3.733, 0.724, 21.219], [-7.463, -1.42, 21.238], [-3.724, 5.031, 21.181], [-7.49, 2.88, 21.181], [-2.496, 2.864, 22.037], [-6.206, 0.74, 22.037], [-2.505, 7.213, 22.031], [-6.222, 5.036, 22.055]]}, "structure_relaxed_in_r2scan": {"lattice_angstrom": [[0.0, 8.633, 0.0], [-7.476, -4.317, 0.0], [-1.239, -3.58, 36.632]], "species": ["Pt", "Pt", "Pt", "Pt", "Zn", "Zn", "Zn", "Zn", "Pt", "Pt", "Pt", "Pt", "Zn", "Zn", "Zn", "Zn", "Ga", "Ga", "Ga", "O", "O", "O", "O", "O", "O", "O", "O", "O", "Ga", "Ga", "Ga", "Ga", "Ga", "Ga", "O", "O", "O", "O", "O", "O", "O", "O", "O", "Ga", "Ga", "Ga", "Ga", "Ga", "Ga", "O", "O", "O", "O", "O", "O", "O", "O", "O", "Ga", "Ga", "Ga", "Ga", "Ga", "Ga", "O", "O", "O", "O", "O", "O", "O", "O", "O", "Ga", "Ga", "Ga", "Ga", "Ga", "Ga", "O", "O", "O", "O", "O", "O", "O", "O", "O", "Ga", "Ga", "Ga", "Ga", "Ga", "Ga", "O", "O", "O", "O", "O", "O", "O", "O", "O", "Ga", "Ga", "Ga", "Ga", "Ga", "Ga", "O", "O", "O", "O", "O", "O", "O", "O", "O", "Ga", "Ga", "Ga", "Ga", "Ga", "Ga", "O", "O", "O", "O", "O", "O", "O", "O", "O", "Ga", "Ga", "Ga", "Ga", "Ga", "Ga", "O", "O", "O", "O", "O", "O", "O", "O", "O", "Ga", "Ga", "Ga", "Ga", "Ga", "Ga", "O", "O", "O", "O", "O", "O", "O", "O", "O", "Ga", "Ga", "Ga", "Zn", "Zn", "Zn", "Zn", "Pt", "Pt", "Pt", "Pt", "Zn", "Zn", "Zn", "Zn", "Pt", "Pt", "Pt", "Pt", "Zn", "Zn", "Zn", "Zn", "Pt", "Pt", "Pt", "Pt", "Zn", "Zn", "Zn", "Zn", "Pt", "Pt", "Pt", "Pt", "Zn", "Zn", "Zn", "Zn", "Pt", "Pt", "Pt", "Pt", "Zn", "Zn", "Zn", "Zn"], "cartesian_positions_angstrom": [[-7.473, 4.309, -13.894], [-0.032, 4.323, -13.647], [-3.716, 6.426, -13.656], [-3.709, 2.188, -13.64], [-2.49, 0.078, -12.763], [-6.154, -2.174, -12.756], [-6.272, 2.105, -12.711], [-2.485, 4.313, -12.554], [-4.954, -0.004, -12.098], [-1.366, 6.571, -12.021], [-5.001, 4.179, -12.028], [-1.09, 2.22, -12.024], [0.002, 0.004, -11.312], [-2.857, 1.394, -10.507], [-7.28, 1.169, -10.46], [-4.839, -2.534, -10.492], [-5.011, 3.098, -9.766], [-2.288, 7.11, -9.752], [-0.175, 2.743, -9.756], [-5.861, 1.474, -9.101], [-3.266, 0.024, -9.102], [-5.818, -1.494, -9.099], [-3.28, 2.78, -9.023], [-3.426, 5.768, -9.016], [-0.768, 4.398, -9.009], [-0.685, 7.098, -8.809], [-5.805, 4.485, -8.812], [-0.975, 1.361, -8.806], [-4.982, 0.003, -8.209], [-2.495, 4.314, -8.15], [0.004, -0.002, -7.956], [-2.479, 1.436, -7.586], [-4.992, 5.749, -7.582], [-0.005, 5.765, -7.567], [-4.236, -1.313, -6.784], [-6.496, 0.01, -6.779], [-4.218, 1.304, -6.784], [-1.738, 3.012, -6.734], [-3.999, 4.316, -6.735], [-1.741, 5.621, -6.731], [-6.713, 2.972, -6.641], [-1.545, 0.012, -6.644], [-6.69, -2.986, -6.641], [-0.001, 2.895, -5.901], [-2.509, -1.448, -5.9], [-4.965, 2.869, -5.901], [-4.984, -0.001, -5.332], [-7.476, -4.317, -5.226], [-2.492, 4.317, -5.321], [-3.262, -0.129, -4.486], [-0.758, 1.577, -4.456], [-3.468, 2.873, -4.496], [-5.731, 4.184, -4.456], [-3.254, 5.883, -4.495], [-5.957, -1.426, -4.485], [-0.754, 4.193, -4.495], [-5.732, 1.555, -4.486], [-0.986, 7.188, -4.456], [-2.492, 1.439, -3.657], [-4.984, -2.878, -3.657], [0.0, 5.755, -3.657], [0.0, 2.878, -3.064], [-2.492, -1.439, -3.064], [-4.984, 2.878, -3.064], [-6.72, 0.128, -2.24], [-1.736, 2.75, -2.24], [-6.498, -2.878, -2.24], [-1.736, 0.128, -2.24], [-4.228, -1.567, -2.24], [-1.513, 5.755, -2.24], [-4.228, 4.445, -2.24], [-6.72, 2.75, -2.24], [-4.005, 1.439, -2.24], [-4.984, 0.0, -1.417], [-7.476, -4.316, -1.417], [-2.492, 4.316, -1.417], [-2.492, 1.439, -0.823], [-4.984, 5.755, -0.823], [-7.476, 1.439, -0.823], [-0.757, 1.311, 0.0], [-5.741, -1.311, 0.0], [-0.979, 4.316, 0.0], [-3.249, 5.627, 0.0], [-0.757, 7.322, 0.0], [-3.471, 0.0, 0.0], [-5.741, 1.311, 0.0], [-3.249, 3.006, 0.0], [-5.963, 4.316, 0.0], [0.0, 2.878, 0.823], [-2.492, -1.439, 0.823], [-4.984, 2.878, 0.823], [-4.984, 0.0, 1.417], [-7.476, -4.316, 1.417], [-2.492, 4.316, 1.417], [-4.228, 1.567, 2.24], [-6.72, -0.128, 2.24], [-4.005, -1.439, 2.24], [-6.72, -2.75, 2.24], [-1.736, -0.128, 2.24], [-6.498, 2.878, 2.24], [-1.736, 5.884, 2.24], [-4.228, 4.188, 2.24], [-1.513, 2.878, 2.24], [-2.492, 1.439, 3.064], [-4.984, -2.878, 3.064], [0.0, 5.755, 3.064], [0.0, 2.878, 3.657], [-2.492, -1.439, 3.657], [-4.984, 2.878, 3.657], [-5.737, -1.563, 4.476], [-3.251, 0.128, 4.482], [-5.963, 1.445, 4.478], [-0.756, 7.069, 4.481], [-5.735, 4.442, 4.479], [-0.978, 1.434, 4.477], [-3.254, 2.748, 4.478], [-0.761, 4.447, 4.478], [-3.469, 5.753, 4.481], [-4.989, 0.006, 5.303], [-7.469, -4.315, 5.303], [-2.495, 4.31, 5.303], [-2.492, 1.424, 5.898], [-4.97, -2.869, 5.898], [-0.014, 5.765, 5.898], [-6.495, 0.012, 6.692], [-6.711, -3.015, 6.693], [-1.746, 3.004, 6.692], [-1.518, -0.017, 6.727], [-4.209, -1.304, 6.728], [-1.748, 5.639, 6.729], [-4.008, 4.322, 6.737], [-4.222, 1.309, 6.737], [-6.722, 3.003, 6.737], [0.0, 2.878, 7.46], [-2.492, -1.438, 7.581], [-4.984, 2.877, 7.561], [-2.512, 4.324, 8.142], [-7.473, 4.3, 8.142], [-4.97, 0.011, 8.142], [-5.931, -1.45, 8.883], [-0.763, 4.222, 8.879], [-0.786, 1.546, 8.88], [-5.736, 1.574, 8.973], [-3.478, 2.878, 8.976], [-5.737, 4.182, 8.975], [-0.98, 7.184, 9.024], [-3.258, 5.89, 9.028], [-3.24, -0.125, 9.026], [-4.997, -2.875, 9.827], [-2.484, 1.446, 9.823], [0.004, 5.744, 9.813], [-7.479, -1.438, 10.193], [-4.981, 2.88, 10.393], [-2.494, 7.192, 10.455], [-6.791, 0.093, 11.049], [-6.502, -2.8, 11.046], [-1.67, 2.708, 11.052], [-6.707, 2.795, 11.255], [-4.194, 4.413, 11.266], [-4.05, 1.425, 11.26], [-1.656, 0.054, 11.345], [-1.613, 5.72, 11.343], [-4.209, -1.463, 11.347], [-7.3, -4.181, 11.999], [-2.462, 4.094, 12.007], [-5.191, 0.084, 11.995], [-4.614, 5.798, 12.752], [-2.64, 1.091, 12.737], [-0.203, 6.038, 12.713], [-0.001, 2.876, 13.552], [-6.384, -3.656, 14.267], [-2.473, 3.012, 14.27], [-6.111, 0.625, 14.263], [-2.519, -1.437, 14.341], [-4.988, 2.882, 14.795], [-4.985, -1.514, 15.004], [-1.32, 0.734, 14.998], [-1.204, 5.086, 14.957], [-7.44, 2.869, 15.886], [-3.765, 5.006, 15.882], [-3.757, 0.767, 15.897], [0.0, 2.882, 16.136], [-6.217, -3.612, 16.843], [-2.495, -1.421, 16.832], [-6.222, 0.746, 16.839], [-2.516, 2.869, 16.838], [-1.26, 5.035, 17.634], [-4.984, 2.885, 17.672], [-1.231, 0.721, 17.698], [-4.989, -1.428, 17.694], [-7.478, 2.874, 18.521], [-3.736, 5.048, 18.521], [-7.476, -1.427, 18.672], [-3.73, 0.72, 18.531], [-2.514, 2.868, 19.432], [-6.198, 0.744, 19.442], [-2.495, 7.213, 19.424], [-6.217, 5.032, 19.45], [-1.237, 5.04, 20.202], [-4.983, 2.892, 20.342], [-1.235, 0.739, 20.352], [-4.976, -1.436, 20.353], [-3.728, 0.727, 21.201], [-7.452, -1.422, 21.24], [-3.722, 5.04, 21.18], [-7.482, 2.892, 21.176], [-2.49, 2.866, 22.035], [-6.197, 0.745, 22.036], [-2.496, 7.223, 22.033], [-6.217, 5.035, 22.043]]}}], "notes_on_the_results": {"notes": ["the search could add or remove atoms at the chemical potentials given, as if from a reservoir, and the interface energy includes what that gained; had the two crystals been their only source, with pure elements left over, the same cells would give 1.62 J/m², or less if those elements reacted in turn"]}, "run_times": ["structure search with the learned potential PET-MAD (210 atoms): 999 s on 16 vCPUs (AMD EPYC).", "r²SCAN relaxation in our DFT code (210 atoms): 481 s on 16 vCPUs (Intel Xeon).", "r²SCAN single point in our DFT code (210 atoms): 2,648 s on 16 vCPUs (Intel Xeon)."]}